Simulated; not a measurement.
{"formula": "GeS2", "space_group": "Fdd2", "property": "relaxed structure and formation energy", "method": {"name": "r²SCAN+rVV10", "program": "dft", "known_error": "On compounds with a large volume per atom in our tests, it missed measured formation enthalpies by 0.06 eV per atom and volumes by 1.7% on average. Its competing phases and elements may have used one too. Put on one zero, their energies agreed within 0.13 meV per atom in nine of ten, but about one magnetic run in fifty ended in another state."}, "notes": ["A learned potential took the relaxation's first steps, and DFT finished it. No distortion of lower symmetry was looked for, except any that an order of spins or orbitals brings, so the crystal may be unstable against one.", "The hull is built from a list of measured and predicted phases of these elements, in the same method. Most of those were relaxed by a learned potential and then loosely by DFT, which in a few left the potential's cell as it was.", "A label such as Ge1 counts that element's sites, in the structure's order.", "The formation energy is relative to diamond Ge and orthorhombic S₈.", "The gap in r²SCAN+rVV10 is typically 20 to 30% too narrow, by our tests."], "structure": {"cell": {"a": 11.761, "b": 22.524, "c": 6.886}, "sites": [["Ge", "8a", 0, 0, 0], ["Ge", "16b", 0.1242, 0.1124, 0.2664], ["S", "16b", 0.0498, 0.4258, 0.3033], ["S", "16b", 0.0596, 0.3716, 0.8174], ["S", "16b", 0.0908, 0.2712, 0.4115]], "relaxed_in": "r²SCAN+rVV10", "before_relaxation": {"source": "a calculated one from the Materials Project", "space_group": "Fdd2", "cell": {"a": 11.668, "b": 22.674, "c": 7.262}, "sites": [["Ge", "8a", 0, 0, 0], ["Ge", "16b", 0.1211, 0.1128, 0.2565], ["S", "16b", 0.0483, 0.4265, 0.3112], ["S", "16b", 0.0655, 0.3714, 0.795], ["S", "16b", 0.0912, 0.2724, 0.4061]]}}, "values": {"formation_energy_eV_per_atom": -0.393, "energy_above_hull_meV_per_atom": 6, "cohesive_energy_eV_per_atom": 3.8, "band_gap_eV": 2.72, "gap_is_direct": false, "least_direct_gap_eV": 2.83, "density_g_per_cm3": 2.99, "volume_Å3_per_atom": 25.34, "magnetic_order": "none", "dimensions_of_bonding": 3, "is_polar": true, "nearest_neighbours_Å": {"Ge–S": 2.22}, "neighbours": {"Ge1": "4 S at 2.23 Å [GeS₄ tetrahedron, angles 104 to 120°]", "Ge2": "4 S (3 at 2.22 and 1 at 2.23 Å) [GeS₄ tetrahedron, angles 100 to 114°]", "S1": "2 Ge at 2.23 Å (101° apart)", "S2": "2 Ge at 2.22 Å (102° apart)", "S3": "2 Ge at 2.22 and 2.23 Å (102° apart)"}, "shortest_distances_of_other_pairs_Å": {"Ge–Ge": 3.44}, "lowest_mixture_of_other_formulas": [{"formula": "Ge2S5", "space_group": "P-1", "share_of_atoms": 0.778, "formation_energy_eV_per_atom": -0.282, "structure_is_from": "the Materials Project"}, {"formula": "GeS", "space_group": "Pnma", "share_of_atoms": 0.222, "formation_energy_eV_per_atom": -0.28, "structure_is_from": "the Materials Project"}], "energy_above_that_mixture_meV_per_atom": -111}, "measured": ["Measured on GeS2 (phase not stated): band gap 3.4 eV.", "Measured on GeS2 (phase not stated): cohesive energy 3.63 eV per atom (heats of formation).", "Measured: density 2.94 g/cm³ (orthorhombic, 287 K).", "Measured: density 3.01 g/cm³ (orthorhombic, 298 K).", "Measured on GeS2 (P21/c): formation enthalpy -125 kJ/mol (at 298 K, by fluorine bomb calorimetry).", "Measured on GeS2 (phase not stated): formation enthalpy -125.4 kJ/mol (298 K).", "Measured on GeS2 (amorphous): optical gap 3.07 eV (298 K, Tauc gap).", "Measured: volume 24.82 Å³/atom (diffraction)."], "notes_on_the_results": {"notes": ["Through its 4 S, each Ge shares corners with 4 Ge (Ge–S–Ge 101 to 102°).", "The crystal lies 6 meV per atom above another structure of this formula, a measured one (COD 1528803) in space group I-42d. That structure has a formation energy of −0.399 eV per atom and 23.5 Å³ per atom, and is listed with 6 atoms in its primitive cell. On its own mesh of k-points, that structure's gap is 2.9 eV in r²SCAN+rVV10.", "No moments survive from a start with parallel spins.", "The band gap is indirect, from a point near k = (1, 1, 0.22) to a point near k = (0, 0.5, 0.17). The least direct gap lies at a point near k = (0, 0.25, 0.2). Here k is in the reciprocal axes of the conventional cell."]}, "run_times": {"relaxation_and_ground_state": ["The learned potential PET-MAD, first guess at the structure, which DFT may not use (18 atoms): 12 s on 4 vCPUs (AMD EPYC).", "r²SCAN+rVV10 single point, 2 runs (18 atoms): 33 s (96 k-points) and 39 s (20 k-points, spin-polarised) on 4 vCPUs.", "r²SCAN+rVV10 relaxation (18 atoms, 20 k-points, 7 steps): 49 s on 4 vCPUs (Intel Xeon 6975P-C).", "r²SCAN+rVV10 single point with band energies, 2 runs (18 atoms, 20 k-points): 29 s (bands at 37 k-points) and 52 s (bands at 55 k-points) on 4 vCPUs (Intel Xeon 6975P-C).", "r²SCAN+rVV10 single point with band energies (18 atoms, 20 k-points, bands at 20 k-points): 7 s on 16 vCPUs (AMD EPYC).", "Together these used 16 vCPU-minutes."]}}